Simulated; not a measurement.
{"series": "The ions of MMe3(OMe), in the gas", "what_changes": "the central atom, M", "about": "These values are gathered from the members' own records, and the series may have further members that aren't given here. A pair of members is compared in the methods that have both. The methods disagree on it if two put it in opposite orders, each by more than any stated margin, and it's otherwise too close to tell if one is within that margin. Signs are counted likewise. A percentage is null where the mean size is within the margin. Agreement between methods doesn't show that they're right.", "quantities": [{"quantity": "the vertical ionisation energy, in eV", "methods_and_checks": ["Single points in PySCF, in a triple-zeta basis with diffuse functions (quadruple zeta for CCSD(T)), on ωB97X-D3(BJ) structures, with a shared spin–orbit shift and, unless the value is vertical, zero-point energy. A member may never have been made. The check that follows covers only the members that are marked as within it. On 58 measured vertical ionisation energies of main-group molecules (all closed-shell, and mostly halides, hydrides and organics), ωB97M-V is off by a mean of 0.14 eV (1.3%), which passes the limit of 3% that was set beforehand, as do its trends."], "members": [{"member": "SiMe3(OMe)", "ωB97M-V": 9.8, "PBE0-D3(BJ)": 9.49, "r²SCAN-D4": 9.27, "B2GP-PLYP-D3(BJ)": 9.97, "CCSD(T)": 10.02}, {"member": "GeMe3(OMe)", "ωB97M-V": 9.39, "PBE0-D3(BJ)": 9.11, "r²SCAN-D4": 8.91, "B2GP-PLYP-D3(BJ)": 9.53, "CCSD(T)": 9.56}, {"member": "SnMe3(OMe)", "ωB97M-V": 9.15, "PBE0-D3(BJ)": 8.84, "r²SCAN-D4": 8.63, "B2GP-PLYP-D3(BJ)": 9.25, "CCSD(T)": 9.29}], "agreement": {"margin": 0.05, "all methods": {"on_each_member's_sign": {"agree": 3, "disagree": 0}, "on_each_pair's_order": {"agree": 3, "disagree": 0}}, "PBE0-D3(BJ) against ωB97M-V": {"on_each_member's_sign": {"agree": 3, "disagree": 0}, "on_each_pair's_order": {"agree": 3, "disagree": 0}, "mean_difference": -0.3, "mean_absolute_difference_as_percent_of_the_mean_size": 3.2, "mean_absolute_difference_in_changes_between_members_as_percent_of_their_mean_size": 4.6}, "r²SCAN-D4 against ωB97M-V": {"on_each_member's_sign": {"agree": 3, "disagree": 0}, "on_each_pair's_order": {"agree": 3, "disagree": 0}, "mean_difference": -0.51, "mean_absolute_difference_as_percent_of_the_mean_size": 5.4, "mean_absolute_difference_in_changes_between_members_as_percent_of_their_mean_size": 7.7}, "B2GP-PLYP-D3(BJ) against ωB97M-V": {"on_each_member's_sign": {"agree": 3, "disagree": 0}, "on_each_pair's_order": {"agree": 3, "disagree": 0}, "mean_difference": 0.137, "mean_absolute_difference_as_percent_of_the_mean_size": 1.4, "mean_absolute_difference_in_changes_between_members_as_percent_of_their_mean_size": 10.8}, "CCSD(T) against ωB97M-V": {"on_each_member's_sign": {"agree": 3, "disagree": 0}, "on_each_pair's_order": {"agree": 3, "disagree": 0}, "mean_difference": 0.177, "mean_absolute_difference_as_percent_of_the_mean_size": 1.9, "mean_absolute_difference_in_changes_between_members_as_percent_of_their_mean_size": 12.3}}}, {"quantity": "the adiabatic ionisation energy, in eV", "methods_and_checks": ["Single points in PySCF, in a triple-zeta basis with diffuse functions (quadruple zeta for CCSD(T)), on ωB97X-D3(BJ) structures, with a shared spin–orbit shift and, unless the value is vertical, zero-point energy. A member may never have been made. Each ion has the lowest form that any start reached. Other isomers weren't searched for, and may lie lower. The check that follows covers only the members that are marked as within it. On 34 measured adiabatic ionisation energies of main-group molecules (mostly small hydrides, halides and alkyls, and none of Ga, In, Sn or Zn), ωB97M-V is off by a mean of 0.16 eV (1.6%), which passes the limit of 3% that was set beforehand, as do its trends."], "members": [{"member": "SiMe3(OMe)", "ωB97M-V": 9.21, "PBE0-D3(BJ)": 9.02, "r²SCAN-D4": 8.87, "B2GP-PLYP-D3(BJ)": 9.17, "CCSD(T)": 9.3}, {"member": "GeMe3(OMe)", "ωB97M-V": 8.87, "PBE0-D3(BJ)": 8.7, "r²SCAN-D4": 8.6, "B2GP-PLYP-D3(BJ)": 8.98, "CCSD(T)": 9.09}, {"member": "SnMe3(OMe)", "ωB97M-V": 8.56, "PBE0-D3(BJ)": 8.38, "r²SCAN-D4": 8.31, "B2GP-PLYP-D3(BJ)": 8.64, "CCSD(T)": 8.75}], "agreement": {"margin": 0.05, "all methods": {"on_each_member's_sign": {"agree": 3, "disagree": 0}, "on_each_pair's_order": {"agree": 3, "disagree": 0}}, "PBE0-D3(BJ) against ωB97M-V": {"on_each_member's_sign": {"agree": 3, "disagree": 0}, "on_each_pair's_order": {"agree": 3, "disagree": 0}, "mean_difference": -0.18, "mean_absolute_difference_as_percent_of_the_mean_size": 2.0, "mean_absolute_difference_in_changes_between_members_as_percent_of_their_mean_size": 3.1}, "r²SCAN-D4 against ωB97M-V": {"on_each_member's_sign": {"agree": 3, "disagree": 0}, "on_each_pair's_order": {"agree": 3, "disagree": 0}, "mean_difference": -0.287, "mean_absolute_difference_as_percent_of_the_mean_size": 3.2, "mean_absolute_difference_in_changes_between_members_as_percent_of_their_mean_size": 13.8}, "B2GP-PLYP-D3(BJ) against ωB97M-V": {"on_each_member's_sign": {"agree": 3, "disagree": 0}, "on_each_pair's_order": {"agree": 3, "disagree": 0}, "mean_difference": 0.05, "mean_absolute_difference_as_percent_of_the_mean_size": 0.9, "mean_absolute_difference_in_changes_between_members_as_percent_of_their_mean_size": 23.1}, "CCSD(T) against ωB97M-V": {"on_each_member's_sign": {"agree": 3, "disagree": 0}, "on_each_pair's_order": {"agree": 3, "disagree": 0}, "mean_difference": 0.167, "mean_absolute_difference_as_percent_of_the_mean_size": 1.9, "mean_absolute_difference_in_changes_between_members_as_percent_of_their_mean_size": 20.0}}}, {"quantity": "the peak of the total cross section for ionisation by electrons, in Å²", "methods_and_checks": ["The binary-encounter-Bethe (BEB) model, on PySCF's Hartree–Fock orbitals with its threshold moved to DFT's ionisation energy, or on G₀W₀'s levels from ωB97X-D3(BJ). Both have core potentials beyond Ne. On 13 measured peak cross sections of main-group molecules (etchants, CO2 and halides of Si, Ga, Ge and Sn), BEB on Hartree–Fock's levels is off by a mean of 1.54 Å² (20.6%), and it misses the limits that were set beforehand (20% in values, 50% in their differences, and 85% of those with the right sign). On those 13, BEB on G₀W₀'s levels is off by 22.7%, and misses the limits too. On 7 more (alcohols, oxides of nitrogen and C2H2), which are too few to judge, the two are off by 12.5% and 20.6%, or 16.1% and 19.5% with a rough value for SiMe4."], "members": [{"member": "SiMe3(OMe)", "BEB on Hartree–Fock's levels": 15.9, "BEB on G₀W₀'s levels": 17.6}, {"member": "GeMe3(OMe)", "BEB on Hartree–Fock's levels": 16.2, "BEB on G₀W₀'s levels": 18.0}, {"member": "SnMe3(OMe)", "BEB on Hartree–Fock's levels": 16.9, "BEB on G₀W₀'s levels": 18.7}], "agreement": {"BEB on G₀W₀'s levels against BEB on Hartree–Fock's levels": {"on_each_member's_sign": {"agree": 3, "disagree": 0}, "on_each_pair's_order": {"agree": 3, "disagree": 0}, "mean_difference": 1.77, "mean_absolute_difference_as_percent_of_the_mean_size": 10.8, "mean_absolute_difference_in_changes_between_members_as_percent_of_their_mean_size": 10.0}}}, {"quantity": "the mean static electronic polarisability, in Å³", "methods_and_checks": ["ωB97M-V without its VV10 term, in PySCF, with all electrons in x2c-TZVPPall and diffuse functions. The polarisability is the electronic part alone, from the dipole in small static fields. The check that follows covers only the members that are marked as within it. On 16 measured polarisabilities (of hydrides, halides, three metallocenes and OsO4), ωB97M-V is off by a mean of 0.31 Å³ (3.6%), which passes the limit of 6% that was set beforehand, as do its trends."], "members": [{"member": "SiMe3(OMe)", "ωB97M-V": 11.9}, {"member": "GeMe3(OMe)", "ωB97M-V": 12.7}, {"member": "SnMe3(OMe)", "ωB97M-V": 14.1}]}]}